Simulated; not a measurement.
{"formula": "HfNiCu4", "space_group": "F-43m", "property": "plasma frequency and Fermi velocity", "method": {"name": "r²SCAN", "program": "The DFT code and BoltzTraP2 26.3.1", "known_error": "In our tests on 28 metals, its plasma frequencies missed the measured ones by 13% in the median and were mostly too high, most of all in the magnets Fe and FeSn, at 1.7 and 2.6 times the measured."}, "notes": ["BoltzTraP2 interpolated the bands from 1440 irreducible k-points. The sums over the Fermi surface are at 300 K, without spin–orbit coupling. The plasma frequency is Drude's, unscreened. All electrons are taken to have one mean free path λ, which isn't calculated. Correlations that make electrons heavier are left out."], "values": {"plasma_frequency_eV": 2.82, "rms_fermi_velocity_1e5_m_per_s": 3.66, "resistivity_times_mean_free_path_1e-16_ohm_m2": 25.2}, "structure": {"cell": {"a": 6.745}, "sites": [["Hf", "4a", 0, 0, 0], ["Ni", "4c", 0.25, 0.25, 0.25], ["Cu", "16e", 0.6242, 0.6242, 0.6242]], "relaxed_in": "r²SCAN", "starting_structure": "a calculated one from the Alexandria database"}, "ground_state": {"method": "r²SCAN", "program": "dft", "energy_above_hull_meV_per_atom": 42, "magnetic_order": "none"}, "notes_on_the_results": {"notes": ["On their own k-mesh, these sums have 0.29 states per eV and atom at the Fermi level."]}, "run_times": {"this_property": ["r²SCAN single point with band energies, 7 runs (6 atoms, 8×8×8 k-mesh): from 10 s (bands at 45 k-points) to 33 s (bands at 320 k-points) on 4 vCPUs (AMD EPYC), summing to 2.9 min.", "r²SCAN single point with band energies, 2 runs (6 atoms, 8×8×8 k-mesh): 12 s (bands at 560 k-points) and 28 s (bands at 1,440 k-points) on 16 vCPUs (AMD EPYC).", "BoltzTraP2, band interpolation and Boltzmann transport, 5 runs (6 atoms, 3 bands): from 4 s (45 irreducible k-points) to 28 s (1,440 irreducible k-points) on 4 vCPUs (AMD EPYC), summing to 48 s.", "Together these used 26 vCPU-minutes."]}}